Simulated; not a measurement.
{"formula": "Sc2PtAu", "space_group": "P4/mmm", "property": "Mössbauer parameters", "of": {"nucleus": "197Au"}, "method": {"name": "r²SCAN", "program": "dft", "known_error": "Those of linear gold(I) were 11 to 38% too small, and those of square-planar gold(III) up to 1.9 mm/s off, most of all where the measured one is near zero."}, "notes": ["Spin–orbit coupling is left out, which can move the gradients at and beside Pt and Au. In our tests it moved some heavy elements' by next to nothing, and Bi's in Bi₂Se₃ by over half.", "The line was fitted to shifts from −1.47 to +2.45 mm/s, so one outside that range may be further off."], "values": {"sites": {"Au": {"isomer_shift_mm_per_s": null, "quadrupole_splitting_mm_per_s": 0.04, "Vzz_1e21_V_per_m2": 0.36, "asymmetry": 0, "Vzz_axis": "along c"}}}, "structure": {"cell": {"a": 3.322, "c": 6.719}, "sites": [["Sc", "2g", 0, 0, 0.2399], ["Pt", "1c", 0.5, 0.5, 0], ["Au", "1d", 0.5, 0.5, 0.5]], "relaxed_in": "r²SCAN", "starting_structure": "a calculated one from the Alexandria database"}, "ground_state": {"method": "r²SCAN", "program": "dft", "energy_above_hull_meV_per_atom": 10, "magnetic_order": "none"}, "notes_on_the_results": {"notes": ["The parameters are for atoms at rest. Velocities are for the γ ray of 77.3 keV. The splitting has the sign of eQVzz, for the ground level's tabulated quadrupole moment Q of +547 mb (Stone, IAEA, INDC(NDS)-0833, 2021).", "At Au the isomer shift comes out as +5.61 mm/s.", "By Löwdin's projections in the DFT code, Au's d orbitals hold 9.61 electrons, and dxy + dx²−y² − (dxz + dyz)/2 − dz² is 0.00, with z along the axis of Vzz. These counts move charge from anions to cations, so they compare only between sites with like neighbours, and to about 0.03 electron. A positive imbalance makes Vzz more positive, but uneven p orbitals, which aren't counted, often outweigh it.", "The isomer shift is against a source in Pt, from the density at the nucleus by a straight line that is fitted to the measured shifts of 12 sites. It misses those by nearly a fifth of their range, so the shift isn't given as a value."]}, "run_times": {"this_property": ["r²SCAN single point with electric field gradients (4 atoms, 13,750 k-points): 59 s on 4 vCPUs (Intel Xeon).", "r²SCAN single point with electric field gradients on a coarser k-mesh as a check (4 atoms, 5,184 k-points): 39 s on 4 vCPUs (Intel Xeon).", "r²SCAN single point (4 atoms, 2,744 k-points): 21 s on 4 vCPUs (AMD EPYC).", "Together these used 7.9 vCPU-minutes."]}}